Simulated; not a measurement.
{"formula": "Ca4PS2Cl", "space_group": "I4/mmm", "property": "band gap", "method": {"name": "HSE06, without phonons or spin–orbit coupling, but for the values that name the coupling", "program": "dft", "known_error": "In our tests on 150 semiconductors to which it gave 1 to 4 eV, HSE06 missed the measured gap by 0.3 eV on average, and was up to about 1 eV too narrow in ionic ones."}, "notes": ["Coordinates of k are in the reciprocal axes of the conventional cell."], "structure": {"cell": {"a": 5.725, "c": 11.644}, "sites": [["Ca", "4c", 0, 0.5, 0], ["Ca", "4e", 0, 0, 0.2363], ["P", "2a", 0, 0, 0], ["S", "4d", 0, 0.5, 0.25], ["Cl", "2b", 0, 0, 0.5]], "relaxed_in": "r²SCAN", "starting_structure": "a calculated one from the Alexandria database"}, "values": {"band_gap_eV": 2.34, "gap_type": "indirect", "valence_top_at": "zone-boundary point k = (0, 0, 1)", "conduction_bottom_at": "Γ", "least_direct_gap_eV": 2.37, "least_direct_gap_at": "zone-boundary point k = (0, 0, 1)", "band_gap_with_spin_orbit_eV": 2.33}, "ground_state": {"method": "r²SCAN", "program": "dft", "energy_above_hull_meV_per_atom": 10, "band_gap_eV": 1.8, "magnetic_order": "none"}, "notes_on_the_results": {"notes": ["The gap with spin–orbit coupling is HSE06's, less the 0.01 eV that the coupling takes from the gap in r²SCAN on this structure."]}, "run_times": {"this_property": ["HSE06 single point with band energies (8 atoms, 75 k-points, bands at 3 k-points): 17 s on 16 vCPUs (Intel Xeon).", "r²SCAN+SOC single point with band energies (8 atoms, 75 k-points, with a search for the band edges over many further k-points): 10 s on 16 vCPUs (Intel Xeon).", "Together these used 7.2 vCPU-minutes.", "Of these, the runs added for a study of the band edges with spin–orbit coupling (methods run: r²SCAN+SOC) used 2.7 vCPU-minutes.", "A calculation may also rest on runs that weren't added for it."]}}